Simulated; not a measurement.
{"formula": "RhCu2Al7", "space_group": "P4/mnc", "property": "plasma frequency and Fermi velocity", "method": {"name": "r²SCAN", "program": "The DFT code and BoltzTraP2 26.3.1", "known_error": "In our tests on 28 metals, its plasma frequencies missed the measured ones by 13% in the median and were mostly too high, most of all in the magnets Fe and FeSn, at 1.7 and 2.6 times the measured."}, "notes": ["BoltzTraP2 interpolated the bands from 1560 irreducible k-points. The sums over the Fermi surface are at 300 K, without spin–orbit coupling. The plasma frequency is Drude's, unscreened. All electrons are taken to have one mean free path λ, which isn't calculated. Correlations that make electrons heavier are left out."], "structure": {"cell": {"a": 6.373, "c": 14.751}, "sites": [["Rh", "4e", 0, 0, 0.2024], ["Cu", "8h", 0.2317, 0.4055, 0], ["Al", "4e", 0, 0, 0.3726], ["Al", "8g", 0.351, 0.851, 0.25], ["Al", "16i", 0.0864, 0.699, 0.0973]], "relaxed_in": "r²SCAN", "starting_structure": "a calculated one from the Materials Project"}, "values": {"plasma_frequency_eV": 3.44, "rms_fermi_velocity_1e5_m_per_s": 5.61, "resistivity_times_mean_free_path_1e-16_ohm_m2": 25.1, "lowest_plasma_frequency_eV": 2.74, "highest_plasma_frequency_eV": 3.74, "resistivity_times_mean_free_path_along_best_axis_1e-16_ohm_m2": 21.8, "resistivity_times_mean_free_path_along_worst_axis_1e-16_ohm_m2": 36.1}, "ground_state": {"method": "r²SCAN", "program": "dft", "energy_above_hull_meV_per_atom": 9, "magnetic_order": "none"}, "notes_on_the_results": {"notes": ["The plasma frequency is 3.74 eV in the ab plane and 2.74 along c, with a root mean square of 3.44. On their own k-mesh, these sums have 0.22 states per eV and atom at the Fermi level.", "The resistivity times λ is 21.8 × 10⁻¹⁶ Ω m² in the ab plane and 36.1 along c, with a harmonic mean of 25.1."]}, "run_times": {"this_property": ["r²SCAN single point with band energies, 14 runs (40 atoms, 72 k-points): from 26 s (bands at 24 k-points) to 4.0 min (bands at 320 k-points) on 16 vCPUs (Intel Xeon), summing to 31 min.", "BoltzTraP2, band interpolation and Boltzmann transport, 6 runs (40 atoms, 8 bands): from 3 s (105 irreducible k-points) to 38 s (1,560 irreducible k-points) on 4 vCPUs (AMD EPYC), summing to 64 s.", "Together these used 8.2 vCPU-hours."]}}